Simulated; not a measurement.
{"step": "Al(CH3CH(CH2)CH3)2(acac)* → Al(CH3CH(CH2)CH3)(acac)* + CH3CH(CH2)CH3*", "abbreviations": {"CH3CH(CH2)CH3": "isobutyl, C4H9", "acac": "acetylacetonate, C5H7O2"}, "face": "RuAl(110)", "about": "Part of a network of reactions for the thermal atomic layer deposition of RuAl on itself. The slab was cut from the crystal at rev-vdW-DF2's lattice (a = 2.993 Å), and is 6.3 Å thick, with its lowest 50% of atoms held and Al and Ru outermost. In rev-vdW-DF2 its surface energy is 42% above that of the lowest face that was tried, (100), at chemical potentials midway between those of the film's equilibria with its two neighbouring solids. In rev-vdW-DF2's tests of this slab with Cl, CO and an adatom, a finer k-mesh than the energies' moved an energy of adsorption by up to 0.007 eV (0.4%), a wider cell (where the site was the same) by 0.01 eV (0.6%), and more held layers by 0.05 eV (2.7%), where the percentages are of those energies' mean size. The clean slab has no moment in rev-vdW-DF2, but r²SCAN+rVV10 has a magnetic state that is 1 meV an atom lower, which isn't used.", "method": "Plane-wave PAW DFT in our DFT code. rev-vdW-DF2 made the structures and vibrations, from starts that learned potentials proposed, and r²SCAN+rVV10, optB88-vdW and RPBE are single points on those structures. optB88-vdW is close kin to rev-vdW-DF2, so their agreement shows little, and RPBE has no dispersion, so it binds large fragments too weakly. A star marks what is adsorbed. Each fragment is alone in its cell on a clean face, where a film that grows is crowded and rough. Energies are electronic, with no zero-point energy unless they say so. The slab is Al56Ru56, with its lowest 56 atoms held, in a cell of 1.77 nm² by 27.5 Å, with a dipole correction. Its k-mesh is 2×2 shifted for structures and 3×3 shifted for energies, which are extrapolated from a Gaussian smearing of 0.2 eV. Each energy had a search for lower electronic states. rev-vdW-DF2's also tested for a magnet, and the other methods have spin only where it found one. Wavenumbers are with the slab held still, so by the reduced mass the stretch of a bond to one of its atoms is too low, by up to about half where that atom is much the lighter. Reactants and products are each at their lowest found, and apart, from runs that aren't among those timed here. Free molecules and solids were relaxed in rev-vdW-DF2 too, in cells and meshes of their own, and each method has one cutoff for them and the slab. Atoms count as bonded within 1.22 times the sum of their covalent radii plus 0.1 Å, and hollows of different stacking aren't told apart.", "search": "The learned potential PET-MAD began 18 scans and 40 guesses with the bonds half made, and refined the lowest, which it also tried at 24 other places. Another learned potential climbed from 32 copies of the lowest tops. DFT tried 3 of the lowest paths, and a lower one may exist. Moves between sites and conformers are taken to be faster than the step. One calculator jumped between all these structures, which is the likely cause of any warning on its trajectory's energy.", "known_errors": ["Against 15 barriers of small molecules on Ru, Rh, Ir and NiAl, derived from measurements (three are those of functionals that match molecular beams, one of them RPBE), the mean absolute error was 0.41 eV (46% of the mean size) in rev-vdW-DF2, 0.50 (55%) in r²SCAN+rVV10, 0.35 (39%) in optB88-vdW and 0.16 (18%) in RPBE. On average rev-vdW-DF2 put the 7 from the gas 0.56 eV (77%) too low, the 5 splittings on the surface 0.29 eV (31%) too low and the 3 recombinations 0.28 eV (22%) too high. In rev-vdW-DF2, 29 differences between them of over 0.2 eV (0.87 on average) were 58% off, and 86% had the right sign. So rev-vdW-DF2 missed our pass mark (0.2 eV and 25%, with differences under 50% off and 85% right in sign). RPBE met it. Trends between faces are barely tested. No measured case had a halogen, a precursor or a large ligand, or was on Mo or a silicide.", "In all 26 whole reactions that were checked against tabulated enthalpies (of metal halides, carbonyls and RuO₄), all four methods put the way from the gaseous precursor to the film too far uphill, by a mean 1.6 to 1.9 eV a molecule (47% to 57% of the mean size). Their spread doesn't show this error, and how it's shared among the steps is unknown.", "A random 162 steps were searched again on PET-MAD alone, about three times as hard and from another seed. In rev-vdW-DF2 its top was over 0.1 eV lower (about 14% of a typical barrier) in 24, and that much higher in 11. Only 10 of the lower ones were converged saddles that lead to the products, and those were at most 0.5 eV lower.", "As a test of the program alone, VASP made r²SCAN+rVV10 single points on the same structures for 1099 steps of smaller fragments without spin. Its barriers differed from our DFT code's by a mean 0.004 eV (0.6% of their mean size), and by at most 0.03."], "outcome": "The top is a saddle that was converged on DFT's forces, with a negative curvature along its mode. DFT relaxations from its two sides gave the structures before and after it. Those could stop at 0.05 eV/Å, so either may be a shelf and no true minimum.", "top_above_the_reactants_eV": {"rev-vdW-DF2": 0.6, "r²SCAN+rVV10": 0.67, "optB88-vdW": 0.65, "RPBE": 0.57, "range": "0.10 eV, 16% of their mean size (0.07 eV without RPBE)"}, "top_above_the_free_molecule_eV": {"rev-vdW-DF2": -1.87, "r²SCAN+rVV10": -2.24, "optB88-vdW": -1.77, "RPBE": 1.17, "range": "3.41 eV, 193% of their mean size (0.47 eV without RPBE)", "signs": "differ, but only by RPBE's"}, "reaction_energy_eV": {"rev-vdW-DF2": -0.64, "r²SCAN+rVV10": -0.77, "optB88-vdW": -0.44, "RPBE": -0.51, "range": "0.33 eV, 56% of their mean size (0.33 eV without RPBE)", "signs": "agree"}, "rates": {"about": "By transition-state theory, at kT/h over the highest in free energy of the top and the two sides, with no tunnelling, diffusion or count of equivalent paths. Where two fragments meet, a constant is per site, and is to be multiplied by both coverages. The adsorbate's atoms vibrate harmonically on a rigid slab, with imaginary modes and those under 50 cm⁻¹ raised to that, which understates the entropy of what is loosely bound.", "°C": [200, 300, 400], "forward": {"rev-vdW-DF2_zero_point_change_to_the_top_eV": 0.08, "rev-vdW-DF2_prefactor_over_the_top_at_300_°C_per_s": "3.9e+12", "log10_rate_constant_per_s": {"rev-vdW-DF2": [5.3, 6.6, 7.5], "r²SCAN+rVV10": [4.6, 6.0, 7.0], "optB88-vdW": [4.8, 6.2, 7.2], "RPBE": [5.7, 6.9, 7.8], "range": [1.1, 0.9, 0.8], "range_without_RPBE": [0.7, 0.6, 0.5]}}, "backward": {"rev-vdW-DF2_zero_point_change_to_the_top_eV": 0.12, "rev-vdW-DF2_prefactor_over_the_top_at_300_°C_per_s": "3.6e+12", "log10_rate_constant_per_s": {"rev-vdW-DF2": [-2.0, 0.5, 2.3], "r²SCAN+rVV10": [-4.1, -1.1, 0.9], "optB88-vdW": [-0.4, 1.9, 3.5], "RPBE": [-0.3, 2.0, 3.6], "range": [3.8, 3.1, 2.7], "range_without_RPBE": [3.7, 3.0, 2.6]}}, "from_the_gas": {"about": "Of an ideal gas that is trapped at every collision, and then either leaves or takes this step, on 15 sites a nm².", "collisions_per_site_and_s_at_10_Pa": [5200.0, 4700.0, 4400.0], "log10_chance_per_collision": {"rev-vdW-DF2": [0.0, 0.0, 0.0], "r²SCAN+rVV10": [0.0, 0.0, 0.0], "optB88-vdW": [0.0, 0.0, 0.0], "RPBE": [-21.8, -19.6, -18.0], "range": [21.8, 19.6, 18.0], "range_without_RPBE": [0.0, 0.0, 0.0]}}}, "in_rev-vdW-DF2": {"apart": {"Al(CH3CH(CH2)CH3)2(acac)*": "H to 1 Ru (×2); C to 1 Ru (×3); O to 1 Al (×2); C to 1 Al and 1 Ru", "Al(CH3CH(CH2)CH3)(acac)*": "Al to 2 Al and 1 Ru; H to 1 Ru (×2); C to 1 Ru (×3); O to 1 Al (×2)", "CH3CH(CH2)CH3*": "C to 1 Al and 2 Ru; H to 1 Ru (×2); C to 1 Ru"}, "along_the_path": {"before": {"eV_against_the_top_on_the_structures_mesh": -0.4, "parting_Al1–C15_Å": 1.99, "bonded": "Al to 1 Al; H to 1 Ru; C to 1 Ru (×3); O to 1 Ru; O to 1 Al"}, "top": {"eV_against_the_top_on_the_structures_mesh": 0.0, "parting_Al1–C15_Å": 2.35, "bonded": "Al to 1 Al and 1 Ru; C to 1 Ru (×4); H to 1 Ru; O to 1 Ru; O to 1 Al"}, "after": {"eV_against_the_top_on_the_structures_mesh": -0.16, "parting_Al1–C15_Å": 2.99, "bonded": "Al to 2 Al and 1 Ru; C to 1 Al and 1 Ru; H to 1 Al; H to 1 Ru; C to 1 Ru (×3); O to 1 Ru; O to 1 Al"}}, "at_the_top": {"bonds_to_the_slab_Å": {"Al1–Ru(s)": [2.56], "Al1–Al(s)": [2.74], "C15–Ru(s)": [2.37], "H22–Ru(s)": [2.01], "C32–Ru(s)": [2.15], "O33–Ru(s)": [2.22], "C34–Ru(s)": [2.18], "C36–Ru(s)": [2.21], "O41–Al(s)": [1.95]}, "own_bonds_Å": {"Al1–C2": 1.99, "C2–C5": 1.54, "C5–C7": 1.53, "C5–C11": 1.53, "Al1–C15": 2.35, "C15–C18": 1.56, "C18–C20": 1.52, "C18–C24": 1.54, "C28–C32": 1.51, "Al1–O33": 1.94, "C32–O33": 1.38, "C32–C34": 1.48, "C34–C36": 1.44, "C36–C37": 1.51, "Al1–O41": 1.9, "C36–O41": 1.46}, "bader_charge_e": -0.81, "bader_charges_e": {"Al1": 2.26, "C2": -0.63, "C5": 0.09, "C7": 0.02, "C11": 0.03, "C15": -0.43, "C18": 0.07, "C20": -0.01, "C24": 0.02, "C28": 0.03, "C32": 0.44, "O33": -1.24, "C34": -0.12, "C36": 0.22, "C37": 0.03, "O41": -1.37}, "work_function_eV": {"clean": 4.91, "with_it": 4.32}, "d_band_centre_of_the_bonded_atoms_when_clean_eV": -0.83, "largest_move_of_a_slab_atom_Å": 0.26, "wavenumbers_cm-1": "67i 36 56 62 73 89 96 101 120 130 146 165 183 191 206 216 227 242 249 257 267 274 278 285 292 311 344 351 364 367 394 401 414 432 436 457 484 489 508 540 574 616 655 671 726 774 787 806 848 868 898 915 922 932 937 939 973 990 993 1000 1018 1042 1046 1055 1121 1134 1149 1158 1164 1165 1189 1207 1228 1271 1288 1299 1305 1317 1344 1348 1349 1355 1369 1391 1396 1397 1401 1408 1414 1423 1427 1434 1436 1442 1444 1450 1451 1453 2542 2857 2874 2896 2905 2910 2910 2913 2916 2920 2927 2940 2961 2965 2978 2980 2986 2987 2998 2999 2999 3011 3013 3019 3027", "structure_Å": "Al1 0.00 0.00 2.33; C2 0.15 0.28 4.30; H3 -0.82 0.06 4.77; H4 0.26 1.38 4.39; C5 1.28 -0.39 5.11; H6 1.13 -1.48 5.08; C7 2.67 -0.10 4.54; H8 2.92 0.97 4.63; H9 2.75 -0.36 3.46; H10 3.45 -0.67 5.07; C11 1.22 0.03 6.59; H12 0.24 -0.22 7.03; H13 2.00 -0.47 7.18; H14 1.37 1.12 6.68; C15 0.40 -2.31 2.40; H16 0.91 -3.22 2.05; H17 1.22 -1.88 3.01; C18 -0.70 -2.80 3.38; H19 -0.76 -2.08 4.22; C20 -2.11 -2.89 2.81; H21 -2.51 -1.91 2.51; H22 -2.14 -3.63 1.95; H23 -2.83 -3.33 3.53; C24 -0.29 -4.16 3.98; H25 -0.99 -4.48 4.76; H26 0.72 -4.10 4.42; H27 -0.26 -4.93 3.19; C28 -2.64 3.00 3.14; H29 -2.83 4.08 3.03; H30 -2.30 2.80 4.18; H31 -3.59 2.46 2.98; C32 -1.58 2.52 2.18; O33 -1.54 1.15 2.05; C34 -0.32 3.29 2.16; H35 -0.36 4.20 2.76; C36 1.01 2.78 1.94; C37 2.12 3.23 2.87; H38 1.95 2.83 3.88; H39 3.11 2.88 2.53; H40 2.14 4.33 2.92; O41 1.11 1.37 1.61; Al(s) 0.26 1.17 -0.13; Ru(s) 0.19 -1.44 0.21; Ru(s) -2.24 -3.12 0.00; Ru(s) -2.21 2.11 0.17; Ru(s) 0.28 3.85 0.14"}}, "notes": ["Whatever has over nine atoms other than H is in a wider cell than the rest. Each energy is taken against its own cell's clean slab.", "In RPBE the reactant lies above the free molecule at this structure, so that method's rates here mean little.", "No barrier was sought between the gas and its adsorbed state."], "run_times": ["a search for a fragment's poses with the learned potential PET-MAD (153 atoms): 1,517 s on 16 vCPUs (AMD EPYC).", "a search for a step's saddles with the learned potential PET-MAD (153 atoms): 3,791 s on 16 vCPUs (Intel Xeon).", "rev-vdW-DF2 search for a saddle and its ends in our DFT code, with the learned potential PET-MAD choosing the steps, 2 runs (153 atoms): 1,195 to 2,407 s each on 16 vCPUs (Intel Xeon).", "rev-vdW-DF2 relaxation of a slab in our DFT code (112 atoms): 59 s on 16 vCPUs (Intel Xeon).", "rev-vdW-DF2 single point on a slab in our DFT code, with a search for lower electronic states, 3 runs (112 to 153 atoms): 66 to 693 s each on 16 vCPUs (AMD EPYC, Intel Xeon).", "r²SCAN+rVV10 single point on a slab in our DFT code, with a search for lower electronic states, 2 runs (112 to 153 atoms): 235 to 300 s each on 16 vCPUs (AMD EPYC).", "optB88-vdW single point on a slab in our DFT code, with a search for lower electronic states, 2 runs (112 to 153 atoms): 98 to 145 s each on 16 vCPUs (AMD EPYC, Intel Xeon).", "RPBE single point on a slab in our DFT code, with a search for lower electronic states, 2 runs (112 to 153 atoms): 84 to 120 s each on 16 vCPUs (Intel Xeon).", "searches for saddles and their ends with a learned potential, and not DFT (153 atoms): 42 s on one shared H100.", "rev-vdW-DF2 force constants of an adsorbate by finite differences in our DFT code, 7 runs (153 atoms): 947 to 3,197 s each on 16 vCPUs (AMD EPYC, Intel Xeon)."]}